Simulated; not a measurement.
{"material": "amorphous Hf₀.₆Ge₀.₄O₂ on 4H-SiC", "family": "amorphous insulators on GaN and silicon carbide", "design": {"channel": "4H-SiC", "host": "Hf", "guest": "Ge", "share": 0.4, "nitrogen": 0}, "what": "one periodic stack of amorphous Hf₀.₆Ge₀.₄O₂ and 4H-SiC(0001), with two interfaces", "formula": "Hf20C120Ge13H24O78Si120", "method": "Quenched from the melt with the learned potential PET-MAD, and partly relaxed in r²SCAN with the channel's inner planes held. The barriers use this stack's line-up, HSE06 edges for the channel, and dielectric-dependent PBE0 edges for the vibrating glass. The channel is two mirrored halves, whose backs are capped with hydrogen and face each other across a gap.", "check_against_measurements": {"summary": "Barriers for holes were compared with 18 photoemission values from three groups, mostly of simple oxides on GaN. A change of insulator within one group's values was 0.63 eV off, against 1.03 eV for predicting no change, but among the metal oxides alone it was hardly better than predicting no change. Barriers for electrons failed the same check (1.6 eV off, no better than no change), and oxynitrides, the interface's own dipole and the other properties are unchecked.", "properties": {"barrier for holes": {"bar": "missed, with an error in a change of 0.63 eV, where 0.5 was allowed and predicting no change gives 1.03", "least_change_taken_as_resolved": "0.65 eV"}}, "failed": {"barrier for electrons": "an error in a change of 1.63 eV, against a bar of 0.50 and 1.60 for predicting no change"}}, "known_limit": "Against 12 measured cases on GaN and SiC, ten of this method's conduction edges were within about 0.8 eV, as often high as low. MgO's was about 3 eV too low, and that of an oxide of Al and Ti 1.5 eV too high. So a change in the barrier for electrons between insulators was no better than predicting none.", "caveats": ["By our own rule, a cell is partly crystallised if its cations' strongest Bragg peak is over half a perfect crystal's. Glassy ones have 0.15 to 0.4 of it, and some lie between.", "The hybrid's gaps of these glasses can miss those of real films by about 2 eV either way. Silica's is 9.9 eV against a measured 8.9 (Afanas'ev and Stesmans, 2000), and MgO's barriers on GaN are 2.3 eV for holes and 0.1 for electrons, against a measured 1.2 and 2.8 (Supardan and colleagues, 2019)."], "against_photoemission": "This very pair wasn't compared. In the check's HfO₂ on 4H-SiC, the insulator's conduction edge over the channel's valence edge is 0.23 eV above one group's measured value, and the barrier for holes is 0.57 eV above one group's measured value. This design may miss by another amount.", "quench_ps": 13.8, "partly_crystallised": false, "strongest_bragg_peak_of_the_cations": 0.334, "barriers_ev": {"electrons": 0.658, "holes": 2.443}, "r2scan_gap_at_one_k_point_ev": 2.858, "largest_force_left_ev_angstrom": 0.056, "structure_from_learned_potential": {"lattice_angstrom": [[9.228, 5.328, 0.0], [-9.228, 5.328, 0.0], [0.0, 0.0, 45.974]], "sites_fractional": [["Si", 0.9977, 0.5005, 0.5969], ["Si", 0.1629, 0.8349, 0.5953], ["Si", 0.9971, 0.0076, 0.5958], ["Si", 0.1685, 0.3347, 0.596], ["Si", 0.3342, 0.6675, 0.5963], ["Si", 0.3297, 0.1712, 0.5968], ["Si", 0.4995, 0.5018, 0.5953], ["Si", 0.6629, 0.8335, 0.5956], ["Si", 0.491, 0.0016, 0.5973], ["Si", 0.6648, 0.3381, 0.5967], ["Si", 0.8352, 0.6711, 0.5955], ["Si", 0.8219, 0.1609, 0.5954], ["C", 0.1662, 0.6671, 0.583], ["C", 0.3281, 0.0034, 0.5826], ["C", 0.1654, 0.1696, 0.5819], ["C", 0.3327, 0.5017, 0.5822], ["C", 0.4975, 0.8362, 0.5829], ["C", 0.4977, 0.3344, 0.5824], ["C", 0.6666, 0.6684, 0.5824], ["C", 0.8284, 0.9987, 0.5816], ["C", 0.6601, 0.1685, 0.5831], ["C", 0.8334, 0.5025, 0.5825], ["C", 0.9982, 0.8386, 0.5825], ["C", 0.9969, 0.3313, 0.5841], ["Si", 0.1668, 0.6666, 0.5416], ["Si", 0.3325, 0.001, 0.5416], ["Si", 0.1667, 0.1672, 0.5412], ["Si", 0.3331, 0.5002, 0.5412], ["Si", 0.4994, 0.834, 0.5416], ["Si", 0.4995, 0.3331, 0.5414], ["Si", 0.6668, 0.6669, 0.5412], ["Si", 0.8324, 0.9994, 0.541], ["Si", 0.6651, 0.1669, 0.5417], ["Si", 0.8334, 0.5003, 0.5415], ["Si", 0.9997, 0.8345, 0.5413], ["Si", 0.9995, 0.333, 0.5419], ["C", 0.1667, 0.5, 0.5277], ["C", 0.3333, 0.8333, 0.5277], ["C", 0.1667, 1.0, 0.5277], ["C", 0.3333, 0.3333, 0.5277], ["C", 0.5, 0.6667, 0.5277], ["C", 0.5, 0.1667, 0.5277], ["C", 0.6667, 0.5, 0.5277], ["C", 0.8333, 0.8333, 0.5277], ["C", 0.6667, 1.0, 0.5277], ["C", 0.8333, 0.3333, 0.5277], ["C", 0.0, 0.6667, 0.5277], ["C", 0.0, 0.1667, 0.5277], ["Si", 0.1667, 0.5, 0.4865], ["Si", 0.3333, 0.8333, 0.4865], ["Si", 0.1667, 1.0, 0.4865], ["Si", 0.3333, 0.3333, 0.4865], ["Si", 0.5, 0.6667, 0.4865], ["Si", 0.5, 0.1667, 0.4865], ["Si", 0.6667, 0.5, 0.4865], ["Si", 0.8333, 0.8333, 0.4865], ["Si", 0.6667, 1.0, 0.4865], ["Si", 0.8333, 0.3333, 0.4865], ["Si", 0.0, 0.6667, 0.4865], ["Si", 0.0, 0.1667, 0.4865], ["C", 0.1667, 0.6667, 0.4728], ["C", 0.3333, 0.0, 0.4728], ["C", 0.1667, 0.1667, 0.4728], ["C", 0.3333, 0.5, 0.4728], ["C", 0.5, 0.8333, 0.4728], ["C", 0.5, 0.3333, 0.4728], ["C", 0.6667, 0.6667, 0.4728], ["C", 0.8333, 0.0, 0.4728], ["C", 0.6667, 0.1667, 0.4728], ["C", 0.8333, 0.5, 0.4728], ["C", 0.0, 0.8333, 0.4728], ["C", 0.0, 0.3333, 0.4728], ["Si", 0.1667, 0.6667, 0.4318], ["Si", 0.3333, 0.0, 0.4318], ["Si", 0.1667, 0.1667, 0.4318], ["Si", 0.3333, 0.5, 0.4318], ["Si", 0.5, 0.8333, 0.4318], ["Si", 0.5, 0.3333, 0.4318], ["Si", 0.6667, 0.6667, 0.4318], ["Si", 0.8333, 0.0, 0.4318], ["Si", 0.6667, 0.1667, 0.4318], ["Si", 0.8333, 0.5, 0.4318], ["Si", 0.0, 0.8333, 0.4318], ["Si", 0.0, 0.3333, 0.4318], ["C", 1.0, 0.5, 0.4182], ["C", 0.1667, 0.8333, 0.4182], ["C", 0.0, 0.0, 0.4182], ["C", 0.1667, 0.3333, 0.4182], ["C", 0.3333, 0.6667, 0.4182], ["C", 0.3333, 0.1667, 0.4182], ["C", 0.5, 0.5, 0.4182], ["C", 0.6667, 0.8333, 0.4182], ["C", 0.5, 1.0, 0.4182], ["C", 0.6667, 0.3333, 0.4182], ["C", 0.8333, 0.6667, 0.4182], ["C", 0.8333, 0.1667, 0.4182], ["Si", 1.0, 0.5, 0.377], ["Si", 0.1667, 0.8333, 0.377], ["Si", 0.0, 0.0, 0.377], ["Si", 0.1667, 0.3333, 0.377], ["Si", 0.3333, 0.6667, 0.377], ["Si", 0.3333, 0.1667, 0.377], ["Si", 0.5, 0.5, 0.377], ["Si", 0.6667, 0.8333, 0.377], ["Si", 0.5, 1.0, 0.377], ["Si", 0.6667, 0.3333, 0.377], ["Si", 0.8333, 0.6667, 0.377], ["Si", 0.8333, 0.1667, 0.377], ["C", 0.1667, 0.6667, 0.3633], ["C", 0.3333, 0.0, 0.3633], ["C", 0.1667, 0.1667, 0.3633], ["C", 0.3333, 0.5, 0.3633], ["C", 0.5, 0.8333, 0.3633], ["C", 0.5, 0.3333, 0.3633], ["C", 0.6667, 0.6667, 0.3633], ["C", 0.8333, 0.0, 0.3633], ["C", 0.6667, 0.1667, 0.3633], ["C", 0.8333, 0.5, 0.3633], ["C", 0.0, 0.8333, 0.3633], ["C", 0.0, 0.3333, 0.3633], ["H", 0.1667, 0.6667, 0.34], ["H", 0.3333, 0.0, 0.34], ["H", 0.1667, 0.1667, 0.34], ["H", 0.3333, 0.5, 0.34], ["H", 0.5, 0.8333, 0.34], ["H", 0.5, 0.3333, 0.34], ["H", 0.6667, 0.6667, 0.34], ["H", 0.8333, 0.0, 0.34], ["H", 0.6667, 0.1667, 0.34], ["H", 0.8333, 0.5, 0.34], ["H", 0.0, 0.8333, 0.34], ["H", 0.0, 0.3333, 0.34], ["Si", 0.0005, 0.5017, 0.0001], ["Si", 0.1652, 0.8341, 0.9992], ["Si", 0.9985, 0.0042, 0.0002], ["Si", 0.1667, 0.3361, 0.0007], ["Si", 0.339, 0.6698, 0.9982], ["Si", 0.3314, 0.1687, 0.9997], ["Si", 0.5016, 0.5023, 0.0014], ["Si", 0.6664, 0.8346, 0.9992], ["Si", 0.4985, 0.0011, 0.998], ["Si", 0.6655, 0.3322, 0.0014], ["Si", 0.8283, 0.662, 0.0002], ["Si", 0.8326, 0.1685, 0.0005], ["C", 0.1698, 0.6694, 0.0125], ["C", 0.3316, 0.0012, 0.0126], ["C", 0.1663, 0.1687, 0.0141], ["C", 0.3344, 0.5019, 0.0135], ["C", 0.501, 0.8366, 0.0131], ["C", 0.4984, 0.3333, 0.014], ["C", 0.6667, 0.668, 0.014], ["C", 0.8319, 0.0007, 0.0137], ["C", 0.6643, 0.1657, 0.0135], ["C", 0.8326, 0.4994, 0.0143], ["C", 0.9968, 0.8327, 0.0124], ["C", 0.0005, 0.3356, 0.0139], ["Si", 0.1678, 0.6675, 0.0541], ["Si", 0.3331, 1.0, 0.0542], ["Si", 0.1667, 0.1671, 0.0549], ["Si", 0.3335, 0.5006, 0.0547], ["Si", 0.5001, 0.8342, 0.0542], ["Si", 0.4993, 0.333, 0.055], ["Si", 0.6668, 0.6671, 0.0549], ["Si", 0.8329, 0.9999, 0.0546], ["Si", 0.6659, 0.1659, 0.0546], ["Si", 0.8333, 0.4999, 0.055], ["Si", 0.9993, 0.8331, 0.0543], ["Si", 0.0002, 0.3338, 0.0548], ["C", 0.1667, 0.5, 0.0683], ["C", 0.3333, 0.8333, 0.0683], ["C", 0.1667, 1.0, 0.0683], ["C", 0.3333, 0.3333, 0.0683], ["C", 0.5, 0.6667, 0.0683], ["C", 0.5, 0.1667, 0.0683], ["C", 0.6667, 0.5, 0.0683], ["C", 0.8333, 0.8333, 0.0683], ["C", 0.6667, 1.0, 0.0683], ["C", 0.8333, 0.3333, 0.0683], ["C", 0.0, 0.6667, 0.0683], ["C", 0.0, 0.1667, 0.0683], ["Si", 0.1667, 0.5, 0.1095], ["Si", 0.3333, 0.8333, 0.1095], ["Si", 0.1667, 1.0, 0.1095], ["Si", 0.3333, 0.3333, 0.1095], ["Si", 0.5, 0.6667, 0.1095], ["Si", 0.5, 0.1667, 0.1095], ["Si", 0.6667, 0.5, 0.1095], ["Si", 0.8333, 0.8333, 0.1095], ["Si", 0.6667, 1.0, 0.1095], ["Si", 0.8333, 0.3333, 0.1095], ["Si", 0.0, 0.6667, 0.1095], ["Si", 0.0, 0.1667, 0.1095], ["C", 0.1667, 0.6667, 0.1233], ["C", 0.3333, 0.0, 0.1233], ["C", 0.1667, 0.1667, 0.1233], ["C", 0.3333, 0.5, 0.1233], ["C", 0.5, 0.8333, 0.1233], ["C", 0.5, 0.3333, 0.1233], ["C", 0.6667, 0.6667, 0.1233], ["C", 0.8333, 0.0, 0.1233], ["C", 0.6667, 0.1667, 0.1233], ["C", 0.8333, 0.5, 0.1233], ["C", 0.0, 0.8333, 0.1233], ["C", 0.0, 0.3333, 0.1233], ["Si", 0.1667, 0.6667, 0.1643], ["Si", 0.3333, 0.0, 0.1643], ["Si", 0.1667, 0.1667, 0.1643], ["Si", 0.3333, 0.5, 0.1643], ["Si", 0.5, 0.8333, 0.1643], ["Si", 0.5, 0.3333, 0.1643], ["Si", 0.6667, 0.6667, 0.1643], ["Si", 0.8333, 0.0, 0.1643], ["Si", 0.6667, 0.1667, 0.1643], ["Si", 0.8333, 0.5, 0.1643], ["Si", 0.0, 0.8333, 0.1643], ["Si", 0.0, 0.3333, 0.1643], ["C", 1.0, 0.5, 0.1779], ["C", 0.1667, 0.8333, 0.1779], ["C", 0.0, 0.0, 0.1779], ["C", 0.1667, 0.3333, 0.1779], ["C", 0.3333, 0.6667, 0.1779], ["C", 0.3333, 0.1667, 0.1779], ["C", 0.5, 0.5, 0.1779], ["C", 0.6667, 0.8333, 0.1779], ["C", 0.5, 1.0, 0.1779], ["C", 0.6667, 0.3333, 0.1779], ["C", 0.8333, 0.6667, 0.1779], ["C", 0.8333, 0.1667, 0.1779], ["Si", 1.0, 0.5, 0.2191], ["Si", 0.1667, 0.8333, 0.2191], ["Si", 0.0, 0.0, 0.2191], ["Si", 0.1667, 0.3333, 0.2191], ["Si", 0.3333, 0.6667, 0.2191], ["Si", 0.3333, 0.1667, 0.2191], ["Si", 0.5, 0.5, 0.2191], ["Si", 0.6667, 0.8333, 0.2191], ["Si", 0.5, 1.0, 0.2191], ["Si", 0.6667, 0.3333, 0.2191], ["Si", 0.8333, 0.6667, 0.2191], ["Si", 0.8333, 0.1667, 0.2191], ["C", 0.1667, 0.6667, 0.2328], ["C", 0.3333, 0.0, 0.2328], ["C", 0.1667, 0.1667, 0.2328], ["C", 0.3333, 0.5, 0.2328], ["C", 0.5, 0.8333, 0.2328], ["C", 0.5, 0.3333, 0.2328], ["C", 0.6667, 0.6667, 0.2328], ["C", 0.8333, 0.0, 0.2328], ["C", 0.6667, 0.1667, 0.2328], ["C", 0.8333, 0.5, 0.2328], ["C", 0.0, 0.8333, 0.2328], ["C", 0.0, 0.3333, 0.2328], ["H", 0.1667, 0.6667, 0.2561], ["H", 0.3333, 0.0, 0.2561], ["H", 0.1667, 0.1667, 0.2561], ["H", 0.3333, 0.5, 0.2561], ["H", 0.5, 0.8333, 0.2561], ["H", 0.5, 0.3333, 0.2561], ["H", 0.6667, 0.6667, 0.2561], ["H", 0.8333, 0.0, 0.2561], ["H", 0.6667, 0.1667, 0.2561], ["H", 0.8333, 0.5, 0.2561], ["H", 0.0, 0.8333, 0.2561], ["H", 0.0, 0.3333, 0.2561], ["O", 0.8402, 0.5799, 0.68], ["Hf", 0.497, 0.0295, 0.9194], ["O", 0.6773, 0.197, 0.9107], ["O", 0.0458, 0.4671, 0.7082], ["O", 0.1676, 0.192, 0.9196], ["Hf", 0.8175, 0.3263, 0.8813], ["O", 0.0961, 0.0066, 0.8758], ["O", 0.3226, 0.1735, 0.9635], ["Hf", 0.5191, 0.7179, 0.9327], ["O", 0.8663, 0.0214, 0.9127], ["O", 0.9933, 0.8212, 0.9182], ["O", 0.9748, 0.2609, 0.6709], ["Hf", 0.3199, 0.9039, 0.6654], ["O", 0.345, 0.6608, 0.6327], ["Ge", 0.3886, 0.7024, 0.8203], ["O", 0.3075, 0.6389, 0.8527], ["O", 0.542, 0.1134, 0.8063], ["Ge", 0.0072, 0.6742, 0.8473], ["Ge", 0.2662, 0.0012, 0.8671], ["O", 0.2834, 0.4493, 0.679], ["O", 0.1843, 0.341, 0.6322], ["O", 0.5581, 0.6491, 0.6819], ["O", 0.4002, 0.5636, 0.8005], ["Ge", 0.5329, 0.5173, 0.8152], ["O", 0.4474, 0.3559, 0.7955], ["O", 0.238, 0.1876, 0.7521], ["Hf", 0.5927, 0.0393, 0.8393], ["O", 0.5728, 0.8432, 0.8256], ["O", 0.1855, 0.1683, 0.6879], ["O", 0.3617, 0.0471, 0.696], ["O", 0.0004, 0.512, 0.965], ["Hf", 0.1033, 0.4694, 0.6671], ["O", 0.9991, 0.9283, 0.8119], ["Hf", 0.1792, 0.5006, 0.8828], ["O", 0.5113, 0.501, 0.9649], ["O", 0.147, 0.448, 0.7631], ["Hf", 0.4, 0.146, 0.788], ["O", 0.0103, 0.6631, 0.8088], ["O", 0.2089, 0.9536, 0.7798], ["O", 0.1612, 0.6476, 0.9093], ["Hf", 0.9774, 0.1961, 0.9352], ["O", 0.8622, 0.9742, 0.6819], ["Ge", 0.1555, 0.5676, 0.7361], ["O", 0.5122, 0.8615, 0.9091], ["Hf", 0.2754, 0.3751, 0.7724], ["O", 0.7818, 0.181, 0.8518], ["Hf", 0.0229, 0.6522, 0.9341], ["O", 0.6969, 0.6513, 0.803], ["Ge", 0.0248, 0.9892, 0.6949], ["O", 0.4919, 0.0056, 0.9627], ["O", 0.1483, 0.6887, 0.6732], ["O", 0.5147, 0.5162, 0.8522], ["Hf", 0.6547, 0.4961, 0.6585], ["O", 0.8152, 0.5138, 0.9151], ["O", 0.3612, 0.6705, 0.9633], ["Ge", 0.4097, 0.5534, 0.707], ["O", 0.3221, 0.7846, 0.7975], ["O", 0.4603, 0.9913, 0.6318], ["Hf", 0.3385, 0.3596, 0.9367], ["O", 0.8411, 0.6729, 0.6317], ["O", 0.9951, 0.0345, 0.6309], ["O", 0.8609, 0.9748, 0.8514], ["O", 0.0001, 0.5042, 0.6324], ["O", 0.3231, 0.1827, 0.6328], ["Hf", 0.7877, 0.8617, 0.8133], ["Hf", 0.8759, 0.8771, 0.8891], ["O", 0.7863, 0.1256, 0.6301], ["O", 0.5392, 0.4063, 0.9174], ["O", 0.6576, 0.33, 0.9656], ["O", 0.4499, 0.0215, 0.8679], ["O", 0.4136, 0.4387, 0.7335], ["O", 0.6575, 0.8261, 0.6318], ["O", 0.171, 0.338, 0.9646], ["Ge", 0.9948, 0.704, 0.6592], ["O", 0.49, 0.1992, 0.7497], ["Ge", 0.5082, 0.7457, 0.6553], ["O", 0.8369, 0.977, 0.7787], ["Ge", 0.2927, 0.2957, 0.6578], ["O", 0.0089, 0.0231, 0.9648], ["O", 0.1323, 0.2126, 0.7987], ["Hf", 0.0429, 0.0236, 0.7719], ["O", 0.8146, 0.6379, 0.9639], ["O", 0.178, 0.8198, 0.855], ["O", 0.2874, 0.1227, 0.8374], ["O", 0.3062, 0.0252, 0.908], ["Ge", 0.6841, 0.4749, 0.9443], ["Ge", 0.1576, 0.7698, 0.786], ["O", 0.5057, 0.5064, 0.6309], ["O", 0.8404, 0.1754, 0.9656], ["Hf", 0.3779, 0.2117, 0.7173], ["Hf", 0.0929, 0.1329, 0.8418], ["O", 0.678, 0.7072, 0.9041], ["O", 0.9971, 0.5161, 0.8621], ["O", 0.6664, 0.3592, 0.632], ["O", 0.141, 0.3161, 0.8603], ["O", 0.8594, 0.692, 0.8616], ["O", 0.6865, 0.3808, 0.8615], ["O", 0.1183, 0.696, 0.7511], ["O", 0.0048, 0.9507, 0.7313], ["O", 0.3413, 0.6523, 0.7243], ["Hf", 0.6601, 0.5269, 0.8804], ["Hf", 0.1479, 0.0041, 0.9362], ["O", 0.46, 0.841, 0.6782], ["O", 0.6627, 0.8233, 0.9641], ["O", 0.1535, 0.8375, 0.9628], ["O", 0.4643, 0.3492, 0.6803], ["O", 0.1515, 0.8289, 0.6307], ["Ge", 0.8993, 0.0974, 0.6534], ["O", 0.0734, 0.8776, 0.6768], ["O", 0.9931, 0.3463, 0.9072], ["O", 0.3458, 0.5173, 0.9122]]}, "structure_after_r2scan": {"lattice_angstrom": [[9.228, 5.328, 0.0], [-9.228, 5.328, 0.0], [0.0, 0.0, 45.974]], "sites_fractional": [["Si", 0.9979, 0.4987, 0.597], ["Si", 0.1636, 0.8318, 0.5954], ["Si", 0.9975, 0.0048, 0.5958], ["Si", 0.1691, 0.3322, 0.5963], ["Si", 0.3345, 0.6643, 0.5961], ["Si", 0.33, 0.1683, 0.5966], ["Si", 0.5011, 0.5, 0.5954], ["Si", 0.6638, 0.8313, 0.5955], ["Si", 0.4914, 0.998, 0.5973], ["Si", 0.6647, 0.3344, 0.5964], ["Si", 0.8347, 0.6681, 0.5956], ["Si", 0.8225, 0.1586, 0.5956], ["C", 0.1666, 0.6645, 0.5829], ["C", 0.3287, 0.0007, 0.5827], ["C", 0.1655, 0.1671, 0.582], ["C", 0.3332, 0.499, 0.5823], ["C", 0.498, 0.8334, 0.5829], ["C", 0.4979, 0.3323, 0.5824], ["C", 0.6672, 0.6668, 0.5823], ["C", 0.8292, 0.997, 0.5817], ["C", 0.6605, 0.1655, 0.5831], ["C", 0.8334, 0.5001, 0.5825], ["C", 0.9987, 0.8361, 0.5828], ["C", 0.9972, 0.3295, 0.5845], ["Si", 0.1669, 0.6661, 0.5416], ["Si", 0.3325, 0.0005, 0.5416], ["Si", 0.1667, 0.1668, 0.5412], ["Si", 0.3332, 0.4996, 0.5413], ["Si", 0.4995, 0.8335, 0.5416], ["Si", 0.4994, 0.3328, 0.5414], ["Si", 0.667, 0.6667, 0.5412], ["Si", 0.8324, 0.999, 0.5411], ["Si", 0.665, 0.1663, 0.5417], ["Si", 0.8334, 0.4999, 0.5415], ["Si", 0.9997, 0.8341, 0.5415], ["Si", 0.9996, 0.3326, 0.542], ["C", 0.1667, 0.5, 0.5277], ["C", 0.3333, 0.8333, 0.5277], ["C", 0.1667, 1.0, 0.5277], ["C", 0.3333, 0.3333, 0.5277], ["C", 0.5, 0.6667, 0.5277], ["C", 0.5, 0.1667, 0.5277], ["C", 0.6667, 0.5, 0.5277], ["C", 0.8333, 0.8333, 0.5277], ["C", 0.6667, 1.0, 0.5277], ["C", 0.8333, 0.3333, 0.5277], ["C", 0.0, 0.6667, 0.5277], ["C", 0.0, 0.1667, 0.5277], ["Si", 0.1667, 0.5, 0.4865], ["Si", 0.3333, 0.8333, 0.4865], ["Si", 0.1667, 1.0, 0.4865], ["Si", 0.3333, 0.3333, 0.4865], ["Si", 0.5, 0.6667, 0.4865], ["Si", 0.5, 0.1667, 0.4865], ["Si", 0.6667, 0.5, 0.4865], ["Si", 0.8333, 0.8333, 0.4865], ["Si", 0.6667, 1.0, 0.4865], ["Si", 0.8333, 0.3333, 0.4865], ["Si", 0.0, 0.6667, 0.4865], ["Si", 0.0, 0.1667, 0.4865], ["C", 0.1667, 0.6667, 0.4728], ["C", 0.3333, 0.0, 0.4728], ["C", 0.1667, 0.1667, 0.4728], ["C", 0.3333, 0.5, 0.4728], ["C", 0.5, 0.8333, 0.4728], ["C", 0.5, 0.3333, 0.4728], ["C", 0.6667, 0.6667, 0.4728], ["C", 0.8333, 0.0, 0.4728], ["C", 0.6667, 0.1667, 0.4728], ["C", 0.8333, 0.5, 0.4728], ["C", 0.0, 0.8333, 0.4728], ["C", 0.0, 0.3333, 0.4728], ["Si", 0.1667, 0.6667, 0.4318], ["Si", 0.3333, 0.0, 0.4318], ["Si", 0.1667, 0.1667, 0.4318], ["Si", 0.3333, 0.5, 0.4318], ["Si", 0.5, 0.8333, 0.4318], ["Si", 0.5, 0.3333, 0.4318], ["Si", 0.6667, 0.6667, 0.4318], ["Si", 0.8333, 0.0, 0.4318], ["Si", 0.6667, 0.1667, 0.4318], ["Si", 0.8333, 0.5, 0.4318], ["Si", 0.0, 0.8333, 0.4318], ["Si", 0.0, 0.3333, 0.4318], ["C", 1.0, 0.5, 0.4182], ["C", 0.1667, 0.8333, 0.4182], ["C", 0.0, 0.0, 0.4182], ["C", 0.1667, 0.3333, 0.4182], ["C", 0.3333, 0.6667, 0.4182], ["C", 0.3333, 0.1667, 0.4182], ["C", 0.5, 0.5, 0.4182], ["C", 0.6667, 0.8333, 0.4182], ["C", 0.5, 1.0, 0.4182], ["C", 0.6667, 0.3333, 0.4182], ["C", 0.8333, 0.6667, 0.4182], ["C", 0.8333, 0.1667, 0.4182], ["Si", 1.0, 0.5, 0.377], ["Si", 0.1667, 0.8333, 0.377], ["Si", 0.0, 0.0, 0.377], ["Si", 0.1667, 0.3333, 0.377], ["Si", 0.3333, 0.6667, 0.377], ["Si", 0.3333, 0.1667, 0.377], ["Si", 0.5, 0.5, 0.377], ["Si", 0.6667, 0.8333, 0.377], ["Si", 0.5, 1.0, 0.377], ["Si", 0.6667, 0.3333, 0.377], ["Si", 0.8333, 0.6667, 0.377], ["Si", 0.8333, 0.1667, 0.377], ["C", 0.1667, 0.6667, 0.3633], ["C", 0.3333, 0.0, 0.3633], ["C", 0.1667, 0.1667, 0.3633], ["C", 0.3333, 0.5, 0.3633], ["C", 0.5, 0.8333, 0.3633], ["C", 0.5, 0.3333, 0.3633], ["C", 0.6667, 0.6667, 0.3633], ["C", 0.8333, 0.0, 0.3633], ["C", 0.6667, 0.1667, 0.3633], ["C", 0.8333, 0.5, 0.3633], ["C", 0.0, 0.8333, 0.3633], ["C", 0.0, 0.3333, 0.3633], ["H", 0.1667, 0.6667, 0.34], ["H", 0.3333, 0.0, 0.34], ["H", 0.1667, 0.1667, 0.34], ["H", 0.3333, 0.5, 0.34], ["H", 0.5, 0.8333, 0.34], ["H", 0.5, 0.3333, 0.34], ["H", 0.6667, 0.6667, 0.34], ["H", 0.8333, 0.0, 0.34], ["H", 0.6667, 0.1667, 0.34], ["H", 0.8333, 0.5, 0.34], ["H", 0.0, 0.8333, 0.34], ["H", 0.0, 0.3333, 0.34], ["Si", 0.0025, 0.5007, 0.0002], ["Si", 0.1682, 0.8328, 0.9995], ["Si", 0.0016, 0.0027, 0.0], ["Si", 0.1696, 0.3353, 0.0005], ["Si", 0.341, 0.6694, 0.9983], ["Si", 0.3344, 0.1673, 0.0002], ["Si", 0.5017, 0.5023, 0.0015], ["Si", 0.6692, 0.8339, 0.9996], ["Si", 0.5014, 0.0003, 0.9983], ["Si", 0.6679, 0.3311, 0.0017], ["Si", 0.8293, 0.6601, 1.0], ["Si", 0.8356, 0.1674, 0.0003], ["C", 0.1714, 0.6683, 0.0126], ["C", 0.3341, 0.0002, 0.0127], ["C", 0.1686, 0.1677, 0.014], ["C", 0.3349, 0.5014, 0.0138], ["C", 0.5032, 0.8359, 0.0131], ["C", 0.5009, 0.3336, 0.0137], ["C", 0.6685, 0.6671, 0.0139], ["C", 0.835, 0.0001, 0.0135], ["C", 0.6672, 0.1649, 0.0135], ["C", 0.8346, 0.4986, 0.0143], ["C", 0.9987, 0.8312, 0.0121], ["C", 0.0026, 0.3347, 0.0136], ["Si", 0.1682, 0.6672, 0.0542], ["Si", 0.3334, 0.9997, 0.0543], ["Si", 0.167, 0.1669, 0.0548], ["Si", 0.3333, 0.5004, 0.0547], ["Si", 0.5004, 0.8339, 0.0542], ["Si", 0.4996, 0.3331, 0.0549], ["Si", 0.6671, 0.6669, 0.0549], ["Si", 0.8334, 0.9998, 0.0546], ["Si", 0.6665, 0.1657, 0.0546], ["Si", 0.8336, 0.4998, 0.055], ["Si", 0.9993, 0.8326, 0.0542], ["Si", 0.0006, 0.3336, 0.0547], ["C", 0.1667, 0.5, 0.0683], ["C", 0.3333, 0.8333, 0.0683], ["C", 0.1667, 1.0, 0.0683], ["C", 0.3333, 0.3333, 0.0683], ["C", 0.5, 0.6667, 0.0683], ["C", 0.5, 0.1667, 0.0683], ["C", 0.6667, 0.5, 0.0683], ["C", 0.8333, 0.8333, 0.0683], ["C", 0.6667, 1.0, 0.0683], ["C", 0.8333, 0.3333, 0.0683], ["C", 0.0, 0.6667, 0.0683], ["C", 0.0, 0.1667, 0.0683], ["Si", 0.1667, 0.5, 0.1095], ["Si", 0.3333, 0.8333, 0.1095], ["Si", 0.1667, 1.0, 0.1095], ["Si", 0.3333, 0.3333, 0.1095], ["Si", 0.5, 0.6667, 0.1095], ["Si", 0.5, 0.1667, 0.1095], ["Si", 0.6667, 0.5, 0.1095], ["Si", 0.8333, 0.8333, 0.1095], ["Si", 0.6667, 1.0, 0.1095], ["Si", 0.8333, 0.3333, 0.1095], ["Si", 0.0, 0.6667, 0.1095], ["Si", 0.0, 0.1667, 0.1095], ["C", 0.1667, 0.6667, 0.1233], ["C", 0.3333, 0.0, 0.1233], ["C", 0.1667, 0.1667, 0.1233], ["C", 0.3333, 0.5, 0.1233], ["C", 0.5, 0.8333, 0.1233], ["C", 0.5, 0.3333, 0.1233], ["C", 0.6667, 0.6667, 0.1233], ["C", 0.8333, 0.0, 0.1233], ["C", 0.6667, 0.1667, 0.1233], ["C", 0.8333, 0.5, 0.1233], ["C", 0.0, 0.8333, 0.1233], ["C", 0.0, 0.3333, 0.1233], ["Si", 0.1667, 0.6667, 0.1643], ["Si", 0.3333, 0.0, 0.1643], ["Si", 0.1667, 0.1667, 0.1643], ["Si", 0.3333, 0.5, 0.1643], ["Si", 0.5, 0.8333, 0.1643], ["Si", 0.5, 0.3333, 0.1643], ["Si", 0.6667, 0.6667, 0.1643], ["Si", 0.8333, 0.0, 0.1643], ["Si", 0.6667, 0.1667, 0.1643], ["Si", 0.8333, 0.5, 0.1643], ["Si", 0.0, 0.8333, 0.1643], ["Si", 0.0, 0.3333, 0.1643], ["C", 1.0, 0.5, 0.1779], ["C", 0.1667, 0.8333, 0.1779], ["C", 0.0, 0.0, 0.1779], ["C", 0.1667, 0.3333, 0.1779], ["C", 0.3333, 0.6667, 0.1779], ["C", 0.3333, 0.1667, 0.1779], ["C", 0.5, 0.5, 0.1779], ["C", 0.6667, 0.8333, 0.1779], ["C", 0.5, 1.0, 0.1779], ["C", 0.6667, 0.3333, 0.1779], ["C", 0.8333, 0.6667, 0.1779], ["C", 0.8333, 0.1667, 0.1779], ["Si", 1.0, 0.5, 0.2191], ["Si", 0.1667, 0.8333, 0.2191], ["Si", 0.0, 0.0, 0.2191], ["Si", 0.1667, 0.3333, 0.2191], ["Si", 0.3333, 0.6667, 0.2191], ["Si", 0.3333, 0.1667, 0.2191], ["Si", 0.5, 0.5, 0.2191], ["Si", 0.6667, 0.8333, 0.2191], ["Si", 0.5, 1.0, 0.2191], ["Si", 0.6667, 0.3333, 0.2191], ["Si", 0.8333, 0.6667, 0.2191], ["Si", 0.8333, 0.1667, 0.2191], ["C", 0.1667, 0.6667, 0.2328], ["C", 0.3333, 0.0, 0.2328], ["C", 0.1667, 0.1667, 0.2328], ["C", 0.3333, 0.5, 0.2328], ["C", 0.5, 0.8333, 0.2328], ["C", 0.5, 0.3333, 0.2328], ["C", 0.6667, 0.6667, 0.2328], ["C", 0.8333, 0.0, 0.2328], ["C", 0.6667, 0.1667, 0.2328], ["C", 0.8333, 0.5, 0.2328], ["C", 0.0, 0.8333, 0.2328], ["C", 0.0, 0.3333, 0.2328], ["H", 0.1667, 0.6667, 0.2561], ["H", 0.3333, 0.0, 0.2561], ["H", 0.1667, 0.1667, 0.2561], ["H", 0.3333, 0.5, 0.2561], ["H", 0.5, 0.8333, 0.2561], ["H", 0.5, 0.3333, 0.2561], ["H", 0.6667, 0.6667, 0.2561], ["H", 0.8333, 0.0, 0.2561], ["H", 0.6667, 0.1667, 0.2561], ["H", 0.8333, 0.5, 0.2561], ["H", 0.0, 0.8333, 0.2561], ["H", 0.0, 0.3333, 0.2561], ["O", 0.8431, 0.5621, 0.679], ["Hf", 0.5119, 0.0229, 0.9199], ["O", 0.6946, 0.1892, 0.9114], ["O", 0.0601, 0.4572, 0.7086], ["O", 0.1783, 0.1873, 0.9196], ["Hf", 0.8322, 0.3172, 0.8815], ["O", 0.1117, 0.9989, 0.8759], ["O", 0.3292, 0.1699, 0.9638], ["Hf", 0.5249, 0.707, 0.9343], ["O", 0.8822, 0.0143, 0.9123], ["O", 0.0081, 0.8159, 0.9179], ["O", 0.9756, 0.2543, 0.6708], ["Hf", 0.3223, 0.8904, 0.6652], ["O", 0.3455, 0.6547, 0.6326], ["Ge", 0.4042, 0.6907, 0.8199], ["O", 0.3209, 0.6256, 0.8521], ["O", 0.5586, 0.101, 0.8063], ["Ge", 0.023, 0.6647, 0.8477], ["Ge", 0.2809, 0.9926, 0.8676], ["O", 0.2881, 0.4403, 0.6794], ["O", 0.1866, 0.3374, 0.6326], ["O", 0.5643, 0.6401, 0.682], ["O", 0.4145, 0.5516, 0.8], ["Ge", 0.5468, 0.504, 0.8141], ["O", 0.4581, 0.3414, 0.795], ["O", 0.2408, 0.1743, 0.7508], ["Hf", 0.6078, 0.0272, 0.8396], ["O", 0.5882, 0.8308, 0.8258], ["O", 0.1846, 0.1553, 0.6876], ["O", 0.3593, 0.0314, 0.696], ["O", 0.004, 0.5102, 0.965], ["Hf", 0.1083, 0.4606, 0.6668], ["O", 0.0102, 0.9066, 0.8108], ["Hf", 0.1951, 0.4909, 0.883], ["O", 0.5029, 0.5047, 0.9653], ["O", 0.161, 0.4377, 0.7636], ["Hf", 0.4151, 0.132, 0.7884], ["O", 0.028, 0.6491, 0.8095], ["O", 0.2237, 0.942, 0.7796], ["O", 0.1794, 0.6411, 0.9091], ["Hf", 0.9871, 0.1879, 0.9358], ["O", 0.8623, 0.9684, 0.6822], ["Ge", 0.1679, 0.557, 0.7366], ["O", 0.5264, 0.8546, 0.9102], ["Hf", 0.2863, 0.3612, 0.7721], ["O", 0.7956, 0.1703, 0.8522], ["Hf", 0.0449, 0.6525, 0.9338], ["O", 0.7108, 0.6365, 0.8019], ["Ge", 0.023, 0.9758, 0.6943], ["O", 0.4975, 0.0046, 0.9629], ["O", 0.1512, 0.6781, 0.6737], ["O", 0.5301, 0.5061, 0.8511], ["Hf", 0.6567, 0.4871, 0.6584], ["O", 0.8378, 0.5081, 0.9147], ["O", 0.3641, 0.6727, 0.9632], ["Ge", 0.4177, 0.5439, 0.7071], ["O", 0.3382, 0.7746, 0.7974], ["O", 0.4609, 0.9847, 0.6319], ["Hf", 0.35, 0.3533, 0.9375], ["O", 0.8401, 0.6665, 0.6318], ["O", 0.9954, 0.0306, 0.6311], ["O", 0.8772, 0.9646, 0.8507], ["O", 0.0016, 0.5048, 0.6328], ["O", 0.3228, 0.1768, 0.6326], ["Hf", 0.8023, 0.846, 0.8132], ["Hf", 0.8879, 0.8677, 0.8893], ["O", 0.7868, 0.1222, 0.6303], ["O", 0.5578, 0.4056, 0.9186], ["O", 0.6638, 0.3253, 0.9658], ["O", 0.4651, 0.0127, 0.8679], ["O", 0.4212, 0.4271, 0.7334], ["O", 0.66, 0.8243, 0.6318], ["O", 0.1776, 0.3341, 0.9643], ["Ge", 0.9968, 0.6887, 0.6582], ["O", 0.4939, 0.1842, 0.7495], ["Ge", 0.5109, 0.7332, 0.6549], ["O", 0.8487, 0.9648, 0.7794], ["Ge", 0.2918, 0.2846, 0.6583], ["O", 0.0167, 0.0196, 0.9643], ["O", 0.1432, 0.1965, 0.7985], ["Hf", 0.053, 0.0089, 0.7714], ["O", 0.8152, 0.6333, 0.9634], ["O", 0.1929, 0.8104, 0.8559], ["O", 0.3021, 0.1106, 0.8371], ["O", 0.3216, 0.0215, 0.9083], ["Ge", 0.7092, 0.4697, 0.9432], ["Ge", 0.1722, 0.7584, 0.7864], ["O", 0.5118, 0.5073, 0.631], ["O", 0.8474, 0.1714, 0.9652], ["Hf", 0.3824, 0.1983, 0.717], ["Hf", 0.1068, 0.123, 0.8417], ["O", 0.6918, 0.7002, 0.9035], ["O", 0.0114, 0.5062, 0.8623], ["O", 0.6646, 0.3501, 0.6318], ["O", 0.1564, 0.3053, 0.8599], ["O", 0.8727, 0.6811, 0.8613], ["O", 0.6981, 0.37, 0.8626], ["O", 0.1283, 0.6828, 0.7518], ["O", 0.0072, 0.9372, 0.7308], ["O", 0.3539, 0.6446, 0.7252], ["Hf", 0.6721, 0.519, 0.8802], ["Hf", 0.1595, 0.0015, 0.9363], ["O", 0.4627, 0.8283, 0.678], ["O", 0.6688, 0.8233, 0.9644], ["O", 0.1629, 0.8356, 0.963], ["O", 0.4651, 0.3368, 0.68], ["O", 0.1536, 0.8199, 0.6309], ["Ge", 0.8972, 0.0897, 0.6534], ["O", 0.0658, 0.8604, 0.6764], ["O", 0.0092, 0.338, 0.9067], ["O", 0.3577, 0.5088, 0.9119]]}, "definitions": "The barrier for holes is the channel's valence edge less the insulator's, and that for electrons is the insulator's conduction edge less the channel's. By our own rule, the glass's valence edge passes over one filled level for every 20 anions, which in oxides usually puts it 0.2 to 0.7 eV under the highest, and with nitrogen can put it further. Its conduction edge passes over up to as many empty levels that are spread over fewer than ten atoms.", "run_times": ["r²SCAN and HSE06 on the channel's crystal (8 atoms): 8 s on 16 vCPUs (Intel Xeon).", "melt, quench and vibrations of the glass with PET-MAD, 6 runs (105 atoms): 2,201 to 2,334 s each on 4 vCPUs (AMD EPYC).", "r²SCAN relaxation of the glass in the DFT code, 6 runs (105 atoms): 218 to 777 s each on 16 vCPUs (AMD EPYC, Intel Xeon).", "levels of the glass in the DFT code, once with HSE06 and twice with dielectric-dependent PBE0, 6 runs (105 atoms): 454 to 1,635 s each on 16 vCPUs (AMD EPYC, Intel Xeon).", "melt and quench of the insulator on the channel with PET-MAD, 10 runs (279 atoms): 1,330 to 20,921 s each on 16 vCPUs (AMD EPYC).", "r²SCAN relaxation of the stack in the DFT code, 10 runs (375 atoms): 250 to 1,006 s each on 16 vCPUs (AMD EPYC, Intel Xeon)."]}